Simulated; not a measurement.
{"formula": "MgVF6", "space_group": "C2/m", "property": "refractive index and optical absorption", "method": {"name": "r²SCAN+U by independent particles, moved to HSE06's gap, without excitons, local fields, phonons or spin–orbit coupling", "program": "dft", "known_error": "We have no test on magnets, and in our tests on 54 other crystals with direct gaps over 1.2 eV, it missed the refractive index measured below the gap by 3% on average."}, "notes": ["The onsets share the error of HSE06's gap. In our tests on 44 magnetic insulators of 3d metals, HSE06 missed the measured gap, mostly an edge of absorption, by 0.7 eV on average, and was usually too wide.", "Coordinates of k are in the reciprocal axes of the conventional cell.", "The remaining notes are on the crystal's structure and ground state.", "In our tests on five chlorides and bromides, the gap in r²SCAN with a U was up to 1.5 eV too narrow. We have tested no fluoride, whose gap may be several eV too narrow.", "r²SCAN+U can choose the wrong magnetic order, or give one to a crystal that really has none.", "A U can give moments to a compound with one d electron that really has none, as it does the metal SrVO₃, and VO₂, whose ions really pair."], "caution": "Some of these results are doubtful; see the notes after them.", "structure": {"cell": {"a": 9, "b": 5.441, "c": 5.171, "beta": 124.84}, "sites": [["Mg", "2a", 0, 0, 0], ["V", "2d", 0, 0.5, 0.5], ["F", "4i", 0.2577, 0, 0.1594], ["F", "8j", 0.0476, 0.2581, 0.3097]], "relaxed_in": "r²SCAN+U (U = 1 eV on V)", "starting_structure": "a calculated one from the Alexandria database"}, "values": {"refractive_index_at_long_wavelengths": 1.52, "electronic_permittivity": 2.31, "refractive_index_at_589_nm": 1.54, "refractive_index_at_589_nm_by_polarisation": {"at 48° from a": 1.53, "along b": 1.55, "at 13° from c": 1.55}, "birefringence_at_long_wavelengths": 0.021, "birefringence_at_589_nm": 0.021, "abbe_number": 34, "onset_of_direct_absorption_at_1_per_μm_eV": 3.34, "onset_above_band_gap_eV": 0.04, "onset_of_direct_absorption_at_10_per_μm_eV": 6.2, "direct_absorption_at_589_nm_per_μm": 0, "efficiency_of_an_ideal_solar_cell_0.5_μm_thick_by_direct_absorption_percent": 1.0}, "ground_state": {"method": "r²SCAN+U", "program": "dft", "energy_above_hull_meV_per_atom": 0, "magnetic_order": "ferromagnetic", "kind_of_order_is_decided_in_this_method": false}, "notes_on_the_results": {"notes": ["Every transition is moved up by 1.90 eV, which makes the least direct gap 3.32 eV, as in HSE06. That is also its band gap, to within 0.02 eV.", "The transition across r²SCAN+U's least direct gap, at the zone-boundary point k = (1, 0, 0), is forbidden or nearly so: its Kane energy 2|p|²/m is under 0.01 eV. No transition at that point up to 3.0 eV higher has a mean Kane energy of 1 eV.", "The polarisations' onsets lie close together: their spread, from where one reaches 1 per μm to where all do, is 0.06 eV.", "Up to 10 eV, the mean ε₂, smoothed by 0.1 eV, has peaks of 2.1 at 6.6 eV, 2.4 at 7.1 eV, 1.2 at 8.6 eV and 1.8 at 9.6 eV.", "The shift exceeds the gap that it corrects, so the strength of the absorption near the edge is uncertain. Where that absorption is strong, the index is uncertain too, even at long wavelengths. In a magnet one shift for all transitions is crude, and those within an ion's own shell, which colour many such crystals, are missing.", "The remaining notes are on the crystal's structure and ground state.", "The magnetic order is undecided, since the lowest states are too close to rank with confidence.", "The gap depends on the order: in r²SCAN+U and on the same k-points, another state, with opposed spins and no net moment, has a gap that is 0.07 eV wider."]}, "run_times": {"this_property": ["HSE06 single point with band energies (8 atoms, 4×4×4 k-mesh, bands at 2 k-points, spin-polarised): 20 s on 16 vCPUs (Intel Xeon).", "r²SCAN+U single point with independent-particle optics (8 atoms, 384 k-points, 96-point k-mesh for the optics, 62 bands, k·p interpolation between the k-points, spin-polarised): 14 s on 16 vCPUs (AMD EPYC).", "r²SCAN+U single point with independent-particle optics (8 atoms, 384 k-points, 1 k-point for the optics, 16 empty bands, spin-polarised): 16 s on 16 vCPUs (Intel Xeon).", "Together these used 13 vCPU-minutes."]}}